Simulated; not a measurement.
{"formula": "Ba2Fe2O5", "space_group": "C2/c", "property": "altermagnetism and spin splitting", "method": {"name": "r²SCAN+U (U = 2.5 eV on Fe)", "program": "dft", "known_error": "Its classing of a given order agreed with a second analysis for all 137 antiferromagnets in our tests, so it is as sure as the calculated order and structure."}, "notes": ["The remaining notes are on the crystal's structure and ground state.", "In our tests on oxides, the gap in r²SCAN with a U missed measured ones by 0.5 eV on average, and was about as often too wide as too narrow.", "r²SCAN+U can choose the wrong magnetic order, or give one to a crystal that really has none."], "caution": "The crystal's structure or ground state is in some doubt; see the notes after the results.", "values": {"is_altermagnet": false, "largest_spin_moment_within_a_sphere_μB": 3.58, "best_other_order_less_best_altermagnet_meV_per_magnetic_atom": -149}, "measured": ["Measured on BaFeO2.5 (monoclinic vacancy-ordered perovskite, P21/c): ordered moment 4.2 μB (for Fe, 300 K, neutron powder diffraction).", "Measured on BaFeO2.5 (monoclinic vacancy-ordered perovskite, P21/c): ordered moment 3.8 μB (for Fe, 300 K, neutron powder diffraction)."], "structure": {"cell": {"a": 8.567, "b": 8.28, "c": 8.239, "beta": 91.08}, "sites": [["Ba", "8f", 0.2357, 0.4654, 0.7002], ["Fe", "8f", 0.0294, 0.2233, 0.975], ["O", "4a", 0, 0, 0], ["O", "4c", 0.25, 0.25, 0], ["O", "4e", 0, 0.7414, 0.25], ["O", "8f", 0.106, 0.347, 0.4147]], "relaxed_in": "r²SCAN+U (U = 2.5 eV on Fe)", "starting_structure": "a calculated one from the Open Quantum Materials Database"}, "ground_state": {"method": "r²SCAN+U", "program": "dft", "energy_above_hull_meV_per_atom": 21, "magnetic_order": "antiferromagnetic"}, "notes_on_the_results": {"notes": ["In the calculated order, spins are opposed in all of the Fe–Fe pairs at 3.73 Å and in all at 3.76 Å. The real crystal's pattern can be another.", "It isn't an altermagnet, since an inversion takes one spin's atoms to the other's, which makes the two spins' bands the same at every k-point. Of the orders that were searched, the best altermagnet lies 149 meV per Fe higher. That compares the best order of each sort on the structure and k-points of the search's rougher runs, and so leaves out what each gains by relaxing.", "The remaining notes are on the crystal's structure and ground state.", "The crystal lies 21 meV per atom above another structure of this formula, one from the Materials Project in space group P2_1/c."]}}